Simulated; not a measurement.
{"formula": "La4Rh3Zn", "space_group": "Pmm2", "property": "Bader charges", "method": {"name": "r²SCAN, with Bader's analysis of the density", "program": "our DFT code", "known_error": "In our tests on over 100 crystals, our DFT code's and VASP's mean charges of an element differed by 0.01 e in the median, and by about 0.3 e at most, in perchlorates, where our DFT code's match a calculation with all the electrons."}, "notes": ["Sites are numbered by element in the order of the structure's list, and are given only where an element's atoms differ by 0.05 e or more.", "A Bader charge is not an oxidation state: in a salt it's usually smaller, and in an alloy it also counts how the atoms share the space.", "Our own script averages the atoms' charges, and gives any maximum of the density on a bond between two like atoms of a non-metal or metalloid to those atoms.", "Electrons between the atoms, as in an electride, count as an atom's unless the density has a maximum there."], "values": {"mean_charges_e": {"La": 1.26, "Rh": -1.43, "Zn": -0.75}, "charges_of_unlike_sites_e": {"La1": 1.22, "La2": 1.22, "La3": 1.3, "La4": 1.29, "Rh1": -1.41, "Rh2": -1.4, "Rh3": -1.48}, "mean_basin_volumes_Å3": {"La": 23.5, "Rh": 26.7, "Zn": 22.6}}, "structure": {"cell": {"a": 4.023, "b": 4.51, "c": 10.834}, "sites": [["La", "1a", 0, 0, 0], ["La", "1b", 0, 0.5, 0.2918], ["La", "1c", 0.5, 0, 0.504], ["La", "1d", 0.5, 0.5, 0.767], ["Rh", "1a", 0, 0, 0.738], ["Rh", "1b", 0, 0.5, 0.5432], ["Rh", "1c", 0.5, 0, 0.2061], ["Zn", "1d", 0.5, 0.5, 0.076]], "relaxed_in": "r²SCAN", "starting_structure": "a calculated one from the Alexandria database"}, "ground_state": {"method": "r²SCAN", "program": "our DFT code", "energy_above_hull_meV_per_atom": 37, "magnetic_order": "none"}, "run_times": {"this_property": ["Our DFT code, r²SCAN single point with Bader charges (8 atoms, 432 k-points): 62 s on 4 vCPUs (AMD EPYC)."]}}